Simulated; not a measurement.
{"formula": "CaCrTeO6", "space_group": "P-31c", "property": "orbital make-up of the electronic states", "method": {"name": "r²SCAN, with Löwdin's projections of the states", "program": "our DFT code", "known_error": "In our tests on 61 crystals, our DFT code and VASP agreed within 0.05 eV on a centre and 1 point on a share nine times in ten, but another choice of orbitals often changes a share by 10 to 60% of itself, and typically moves a centre by 0.1 eV, or by 0.3 for an early metal's d and 0.7 for a metal's p."}, "notes": ["Our DFT code projects the states on free atoms' orbitals, made orthogonal by Löwdin's method, and our own script averages over energy, so counts and shares are approximate.", "A shell's centre is the mean energy of the middle 80% of its filled states, over all its element's atoms, and its marks are the means around their 10% and 90% points. Its count includes its share of the bonds, so a formally empty shell has one too.", "What a shell has below the lowest energy that is counted, as in the 2s bands of N, O and F, is left out, so its count can be short.", "Energies are from the valence-band top, and states are counted down to −12 eV, or −17 for Te 5s. A shell may have gaps between its marks, so its centre is a mean and needn't be a level. Weight in a distant band can pull a mark far out, and the centre too.", "The shares of the highest filled and the lowest empty state are means over any states that are degenerate with them. Those within 0.3 eV can differ, since a flatter band nearby can outweigh that state.", "The rest of the states lies in shells that aren't named, such as most elements' outer s, or in no orbital, as between the atoms. Most metals' empty p shells aren't projected on, so their neighbours' counts and shares take in part of that weight.", "The empty d shell of Ca is projected on for the shares, and not for the counts.", "The d shell of Ca is wide enough to take in part of the neighbours' states, so its weight in the filled states can be too high.", "These states are calculated without spin–orbit coupling, which would split Te 5p.", "The remaining notes are on the crystal's structure and ground state.", "r²SCAN can choose the wrong magnetic order, or give one to a crystal that really has none."], "caution": "The crystal's structure or ground state is in some doubt; see the notes after the results.", "values": {"filled_shells": {"Cr 3d": {"electrons_per_atom": 3.9, "centre_eV": -2.8, "lower_mark_eV": -5.8, "upper_mark_eV": -0.1}, "Te 5s": {"electrons_per_atom": 0.7, "centre_eV": -9.72, "lower_mark_eV": -9.9, "upper_mark_eV": -7.0}, "Te 5p": {"electrons_per_atom": 1.2, "centre_eV": -5.92, "lower_mark_eV": -6.4, "upper_mark_eV": -3.7}, "O 2p": {"electrons_per_atom": 5.0, "centre_eV": -3.08, "lower_mark_eV": -5.9, "upper_mark_eV": -1.3}}, "shares_within_0.3_eV_of_the_valence_band_top_percent": {"Cr 3d": 54, "O 2p": 40, "Te 5p": 1, "Ca 3d": 1, "Te 5s": 1, "the rest": 3}, "shares_within_0.3_eV_of_the_conduction_band_bottom_percent": {"Cr 3d": 63, "O 2p": 31, "Te 5p": 1, "Ca 3d": 1, "Te 5s": 1, "the rest": 3}, "shares_of_the_highest_filled_state_percent": {"Cr 3d": 52, "O 2p": 43, "Ca 3d": 1, "Te 5s": 1, "the rest": 3}, "shares_of_the_lowest_empty_state_percent": {"Cr 3d": 65, "O 2p": 29, "Ca 3d": 2, "Te 5p": 1, "the rest": 3}}, "structure": {"cell": {"a": 5.083, "c": 10.082}, "sites": [["Ca", "2b", 0, 0, 0], ["Cr", "2c", "1/3", "2/3", 0.25], ["Te", "2d", "2/3", "1/3", 0.25], ["O", "12i", -0.0021, 0.373, 0.6444]], "relaxed_in": "r²SCAN", "starting_structure": "a calculated one from the Alexandria database"}, "ground_state": {"method": "r²SCAN", "program": "our DFT code", "energy_above_hull_meV_per_atom": 17, "magnetic_order": "antiferromagnetic"}, "notes_on_the_results": {"notes": ["The remaining notes are on the crystal's structure and ground state.", "In its magnetic order, a distortion strains the crystal by up to 1.7% and shifts atoms by up to 0.06 Å, which is averaged out in the structure that is given.", "Without a U, the gap in r²SCAN of a compound with moments on an open d shell can be several times too narrow."]}, "run_times": {"this_property": ["Our DFT code, r²SCAN single point with density of states, 2 runs (36 atoms, 72 k-points, 462-point k-mesh for the density of states, spin-polarised): 2.7 min each on 16 vCPUs (AMD EPYC).", "Of these, the runs added for the analysis of the shells (methods run: r²SCAN) used 43 vCPU-minutes.", "Of these, the runs added for the analysis of the band edges (methods run: r²SCAN) used 43 vCPU-minutes.", "A calculation may also rest on runs that weren't added for it."]}}